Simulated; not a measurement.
{"series": "the passivants of one O vacancy (at O75, a vacancy of O) in a stack of amorphous Al₂O₃ on amorphous In₃GaZn₂O₈, by the passivant", "what_changes": "the passivant", "about": "These values are gathered from the members' own records, and the series may have further members that aren't given here. A pair of members is compared in the methods that have both. The methods disagree on it if two put it in opposite orders, each by more than any stated margin, and it's otherwise too close to tell if one is within that margin. Signs are counted likewise. A percentage is null where the mean size is within the margin. Agreement between methods doesn't show that they're right.", "quantities": [{"quantity": "the binding energy against the free atoms or radicals, in eV, with the Fermi level at mid-gap in amorphous In₃GaZn₂O₈", "methods_and_checks": ["Plane-wave PAW DFT, with waves that fade out about a cutoff of 510 eV and end at 561, the one k-point (¼, ¼, ¼) and 0.01 eV of Gaussian smearing. The meta-GGA r²SCAN and the screened hybrid HSE06 each relaxed all the atoms, at a fixed lattice. The learned potential PET-MAD proposed the forms. Each defect is in its lowest held charge, and a group such as OH is whole unless a note says otherwise. A layer's band edges are calculated apart, in the same functional on a k-mesh, and lined up by the potential at its inner atoms. They are the bulk material's, and lack a thin layer's confinement, though a monolayer's are those of the lone sheet. A crystal's have r²SCAN's shift from spin–orbit coupling, which nothing else has, and a glass's lie in the tails of its bands. Against 10 measured activation energies of H₂'s reaction with dangling bonds and of the H's loss, with zero-point terms, HSE06 was 0.35 eV off on average (16% of their size). That missed our marks, but beat predicting no change between like cases. The others' mean misses were: HISS 0.36 eV (17%), r²SCAN 0.39 eV (18%). At the Si and Ge of a channel, its barriers counted from H₂ in the gas were on average 0.33 eV too low (21%), and its energies to free an H atom 0.48 eV too high (18%). Some of the measured barriers count from H₂ dissolved in the oxide, which could move that first error by 0.1 eV (6%) either way. Those are all in Si, SiGe, SiC or SiO₂, and no other material's, passivant's or step's energy was checked. r²SCAN's anharmonic X–H stretches were on average 2.6% from 12 measured ones, some of them on free surfaces. That failed our check, as it did no better between like cases than predicting no change. Against 10 measured levels of dangling bonds at Si and SiC under SiO₂, HSE06 was 0.58 eV off on average (28% of the gap). That failed our check, as it did no better between like cases than predicting no change. On Si its +1/0 levels were on average 0.31 eV too low (28%), and its 0/−1 levels 0.13 eV too high (12%). On SiC those of a C adatom over a second-layer C, which may not be the measured centre, were 2.01 eV too high (62%). Against 46 measured levels of main-group defects in bulk crystals, placed in the middle of such stacks' channels, HSE06 gave a value for 43, and was 0.13 eV off on average (7% of the gap). That missed our marks, but beat predicting no change between like cases. Against 24 measured levels of transition metals placed likewise, HSE06 was 0.18 eV off on average (13% of the gap). That passed our check. Against 9 measured levels in insulators, which are less surely assigned, HSE06 gave a value for 7, and was 0.54 eV off on average (8% of the insulator's calculated gap), mostly too low. That missed our marks, but beat predicting no change between like cases. Against 36 measured valence offsets at insulators, HSE06 was 0.73 eV off on average (36% of their size), mostly too low. That missed our marks, but beat predicting no change between like cases. HSE06's isotropic hyperfine couplings were a median of 22% from 9 measured ones. That missed our marks, but beat predicting no change between like cases."], "members": [{"member": "2 F", "note": "At mid-gap HSE06 has the charge +2 when bare, and 0 with the passivant. Bare: In HSE06's charge +2 the atoms that have moved or rebonded reach nearly or right across the cell, so that form may need its own periodic images. Bare: In HSE06's charge +2 every held start rebonded, so that the defect left the site at which it was made, or spread into the glass. A level to a charge that stayed includes that rearrangement, which needn't be undone when the carrier returns. Bare: In charge +2 the atoms ended in different forms in HSE06 and r²SCAN, so part of their difference is one of structure.", "HSE06": 5.02, "HISS": 5.27, "r²SCAN": 6.24}, {"member": "2 H", "note": "At mid-gap HSE06 has the charge +2 when bare, and +4 with the passivant. In HSE06's charge +4 the passivant has left the vacancy's neighbours, and bonds only to O238 and O242. The vacancy has itself moved or spread, so that charge's energies and levels include a rearrangement, which the bare defect's may lack. In HSE06's charge +2 the passivant has left the vacancy's neighbours, and bonds only to O238 and O242. That charge's energies and levels are those of the open vacancy with the passivant beside it. Bare: In HSE06's charge +2 every held start rebonded, so that the defect left the site at which it was made, or spread into the glass. A level to a charge that stayed includes that rearrangement, which needn't be undone when the carrier returns. With the passivant: In HSE06's charge +4 every held start rebonded, so that the defect left the site at which it was made, or spread into the glass. A level to a charge that stayed includes that rearrangement, which needn't be undone when the carrier returns.", "HSE06": 6.72, "HISS": 6.71, "r²SCAN": 6.27}, {"member": "F", "note": "At mid-gap HSE06 has the charge +2 when bare, and +1 with the passivant. Bare: In HSE06's charge +2 the atoms that have moved or rebonded reach nearly or right across the cell, so that form may need its own periodic images. In HSE06's charge +1 the passivated vacancy has moved or spread, by the test that the bare one has. Such a charge's energies and levels include that rearrangement. Bare: In HSE06's charge +2 every held start rebonded, so that the defect left the site at which it was made, or spread into the glass. A level to a charge that stayed includes that rearrangement, which needn't be undone when the carrier returns. Bare: In charge +2 the atoms ended in different forms in HSE06 and r²SCAN, so part of their difference is one of structure. With the passivant: In HSE06 these atoms have left their sites in the clean stack, by up to 4.6 Å: in charge +1, F271 and O243. The energies and levels of such a charge include that rearrangement.", "HSE06": 2.78, "HISS": 2.8, "r²SCAN": 3.57}, {"member": "H", "note": "At mid-gap HSE06 has the charge +2 when bare, and +3 with the passivant. Bare: In HSE06's charge +2 the atoms that have moved or rebonded reach nearly or right across the cell, so that form may need its own periodic images. In HSE06's charge +3 the passivant has left the vacancy's neighbours, and bonds only to O261. The vacancy has itself moved or spread, so that charge's energies and levels include a rearrangement, which the bare defect's may lack. Bare: In HSE06's charge +2 every held start rebonded, so that the defect left the site at which it was made, or spread into the glass. A level to a charge that stayed includes that rearrangement, which needn't be undone when the carrier returns. Bare: In charge +2 the atoms ended in different forms in HSE06 and r²SCAN, so part of their difference is one of structure. With the passivant: In HSE06 these atoms have left their sites in the clean stack, by up to 1.7 Å: in charge +3, O243. The energies and levels of such a charge include that rearrangement. With the passivant: In charge +3 the atoms ended in different forms in HSE06 and r²SCAN, so part of their difference is one of structure. With the passivant: In HSE06's charge +3 the stack has rebonded well beyond the defect, and an atom over 5 Å away has moved by over 1 Å. Its energy and levels include that rearrangement.", "HSE06": 3.6, "HISS": 3.78, "r²SCAN": 3.28}, {"member": "N", "note": "At mid-gap HSE06 has the charge +2 when bare, and +4 with the passivant. Bare: In HSE06's charge +2 the atoms that have moved or rebonded reach nearly or right across the cell, so that form may need its own periodic images. In HSE06's charge +3 the passivated vacancy has moved or spread, by the test that the bare one has. Such a charge's energies and levels include that rearrangement. Bare: In HSE06's charge +2 every held start rebonded, so that the defect left the site at which it was made, or spread into the glass. A level to a charge that stayed includes that rearrangement, which needn't be undone when the carrier returns. Bare: In charge +2 the atoms ended in different forms in HSE06 and r²SCAN, so part of their difference is one of structure. With the passivant: In HSE06 these atoms have left their sites in the clean stack, by up to 2.5 Å: in charge +5 and +4, N271 and O243; in charge +3, N271, O242 and O243. The energies and levels of such a charge include that rearrangement. With the passivant: In HSE06's charge +5, +4 and +1 the stack has rebonded well beyond the defect, and an atom over 5 Å away has moved by over 1 Å. Its energy and levels include that rearrangement. With the passivant: In HSE06 the far atoms' potential fits the model of charge +5 and +4 poorly, so its correction is less sure.", "HSE06": 2.31, "HISS": 1.97, "r²SCAN": 1.6}], "agreement": {"margin": 0.05, "all methods": {"on_each_member's_sign": {"agree": 5, "disagree": 0}, "on_each_pair's_order": {"agree": 8, "disagree": 1, "too_close_to_tell": 1}}, "HISS against HSE06": {"on_each_member's_sign": {"agree": 5, "disagree": 0}, "on_each_pair's_order": {"agree": 10, "disagree": 0}, "mean_difference": 0.02, "mean_absolute_difference_as_percent_of_the_mean_size": 3.9, "mean_absolute_difference_in_changes_between_members_as_percent_of_their_mean_size": 12.4}, "r²SCAN against HSE06": {"on_each_member's_sign": {"agree": 5, "disagree": 0}, "on_each_pair's_order": {"agree": 8, "disagree": 1, "too_close_to_tell": 1}, "mean_difference": 0.106, "mean_absolute_difference_as_percent_of_the_mean_size": 17.1, "mean_absolute_difference_in_changes_between_members_as_percent_of_their_mean_size": 46.1}}}, {"quantity": "the energy that passivation takes up, in eV, with atoms exchanged with their elements and the Fermi level at mid-gap in amorphous In₃GaZn₂O₈", "methods_and_checks": ["Plane-wave PAW DFT, with waves that fade out about a cutoff of 510 eV and end at 561, the one k-point (¼, ¼, ¼) and 0.01 eV of Gaussian smearing. The meta-GGA r²SCAN and the screened hybrid HSE06 each relaxed all the atoms, at a fixed lattice. The learned potential PET-MAD proposed the forms. Each defect is in its lowest held charge, and a group such as OH is whole unless a note says otherwise. A layer's band edges are calculated apart, in the same functional on a k-mesh, and lined up by the potential at its inner atoms. They are the bulk material's, and lack a thin layer's confinement, though a monolayer's are those of the lone sheet. A crystal's have r²SCAN's shift from spin–orbit coupling, which nothing else has, and a glass's lie in the tails of its bands. Against 10 measured activation energies of H₂'s reaction with dangling bonds and of the H's loss, with zero-point terms, HSE06 was 0.35 eV off on average (16% of their size). That missed our marks, but beat predicting no change between like cases. The others' mean misses were: HISS 0.36 eV (17%), r²SCAN 0.39 eV (18%). At the Si and Ge of a channel, its barriers counted from H₂ in the gas were on average 0.33 eV too low (21%), and its energies to free an H atom 0.48 eV too high (18%). Some of the measured barriers count from H₂ dissolved in the oxide, which could move that first error by 0.1 eV (6%) either way. Those are all in Si, SiGe, SiC or SiO₂, and no other material's, passivant's or step's energy was checked. r²SCAN's anharmonic X–H stretches were on average 2.6% from 12 measured ones, some of them on free surfaces. That failed our check, as it did no better between like cases than predicting no change. Against 10 measured levels of dangling bonds at Si and SiC under SiO₂, HSE06 was 0.58 eV off on average (28% of the gap). That failed our check, as it did no better between like cases than predicting no change. On Si its +1/0 levels were on average 0.31 eV too low (28%), and its 0/−1 levels 0.13 eV too high (12%). On SiC those of a C adatom over a second-layer C, which may not be the measured centre, were 2.01 eV too high (62%). Against 46 measured levels of main-group defects in bulk crystals, placed in the middle of such stacks' channels, HSE06 gave a value for 43, and was 0.13 eV off on average (7% of the gap). That missed our marks, but beat predicting no change between like cases. Against 24 measured levels of transition metals placed likewise, HSE06 was 0.18 eV off on average (13% of the gap). That passed our check. Against 9 measured levels in insulators, which are less surely assigned, HSE06 gave a value for 7, and was 0.54 eV off on average (8% of the insulator's calculated gap), mostly too low. That missed our marks, but beat predicting no change between like cases. Against 36 measured valence offsets at insulators, HSE06 was 0.73 eV off on average (36% of their size), mostly too low. That missed our marks, but beat predicting no change between like cases. HSE06's isotropic hyperfine couplings were a median of 22% from 9 measured ones. That missed our marks, but beat predicting no change between like cases."], "members": [{"member": "2 F", "note": "At mid-gap HSE06 has the charge +2 when bare, and 0 with the passivant. Bare: In HSE06's charge +2 the atoms that have moved or rebonded reach nearly or right across the cell, so that form may need its own periodic images. Bare: In HSE06's charge +2 every held start rebonded, so that the defect left the site at which it was made, or spread into the glass. A level to a charge that stayed includes that rearrangement, which needn't be undone when the carrier returns. Bare: In charge +2 the atoms ended in different forms in HSE06 and r²SCAN, so part of their difference is one of structure.", "HSE06": -3.47, "HISS": -3.98, "r²SCAN": -4.53}, {"member": "2 H", "note": "At mid-gap HSE06 has the charge +2 when bare, and +4 with the passivant. In HSE06's charge +4 the passivant has left the vacancy's neighbours, and bonds only to O238 and O242. The vacancy has itself moved or spread, so that charge's energies and levels include a rearrangement, which the bare defect's may lack. In HSE06's charge +2 the passivant has left the vacancy's neighbours, and bonds only to O238 and O242. That charge's energies and levels are those of the open vacancy with the passivant beside it. Bare: In HSE06's charge +2 every held start rebonded, so that the defect left the site at which it was made, or spread into the glass. A level to a charge that stayed includes that rearrangement, which needn't be undone when the carrier returns. With the passivant: In HSE06's charge +4 every held start rebonded, so that the defect left the site at which it was made, or spread into the glass. A level to a charge that stayed includes that rearrangement, which needn't be undone when the carrier returns.", "HSE06": -2.19, "HISS": -2.19, "r²SCAN": -1.6}, {"member": "F", "note": "At mid-gap HSE06 has the charge +2 when bare, and +1 with the passivant. Bare: In HSE06's charge +2 the atoms that have moved or rebonded reach nearly or right across the cell, so that form may need its own periodic images. In HSE06's charge +1 the passivated vacancy has moved or spread, by the test that the bare one has. Such a charge's energies and levels include that rearrangement. Bare: In HSE06's charge +2 every held start rebonded, so that the defect left the site at which it was made, or spread into the glass. A level to a charge that stayed includes that rearrangement, which needn't be undone when the carrier returns. Bare: In charge +2 the atoms ended in different forms in HSE06 and r²SCAN, so part of their difference is one of structure. With the passivant: In HSE06 these atoms have left their sites in the clean stack, by up to 4.6 Å: in charge +1, F271 and O243. The energies and levels of such a charge include that rearrangement.", "HSE06": -2.0, "r²SCAN": -2.72}, {"member": "H", "note": "At mid-gap HSE06 has the charge +2 when bare, and +3 with the passivant. Bare: In HSE06's charge +2 the atoms that have moved or rebonded reach nearly or right across the cell, so that form may need its own periodic images. In HSE06's charge +3 the passivant has left the vacancy's neighbours, and bonds only to O261. The vacancy has itself moved or spread, so that charge's energies and levels include a rearrangement, which the bare defect's may lack. Bare: In HSE06's charge +2 every held start rebonded, so that the defect left the site at which it was made, or spread into the glass. A level to a charge that stayed includes that rearrangement, which needn't be undone when the carrier returns. Bare: In charge +2 the atoms ended in different forms in HSE06 and r²SCAN, so part of their difference is one of structure. With the passivant: In HSE06 these atoms have left their sites in the clean stack, by up to 1.7 Å: in charge +3, O243. The energies and levels of such a charge include that rearrangement. With the passivant: In charge +3 the atoms ended in different forms in HSE06 and r²SCAN, so part of their difference is one of structure. With the passivant: In HSE06's charge +3 the stack has rebonded well beyond the defect, and an atom over 5 Å away has moved by over 1 Å. Its energy and levels include that rearrangement.", "HISS": -1.51, "r²SCAN": -0.94}, {"member": "N", "note": "At mid-gap HSE06 has the charge +2 when bare, and +4 with the passivant. Bare: In HSE06's charge +2 the atoms that have moved or rebonded reach nearly or right across the cell, so that form may need its own periodic images. In HSE06's charge +3 the passivated vacancy has moved or spread, by the test that the bare one has. Such a charge's energies and levels include that rearrangement. Bare: In HSE06's charge +2 every held start rebonded, so that the defect left the site at which it was made, or spread into the glass. A level to a charge that stayed includes that rearrangement, which needn't be undone when the carrier returns. Bare: In charge +2 the atoms ended in different forms in HSE06 and r²SCAN, so part of their difference is one of structure. With the passivant: In HSE06 these atoms have left their sites in the clean stack, by up to 2.5 Å: in charge +5 and +4, N271 and O243; in charge +3, N271, O242 and O243. The energies and levels of such a charge include that rearrangement. With the passivant: In HSE06's charge +5, +4 and +1 the stack has rebonded well beyond the defect, and an atom over 5 Å away has moved by over 1 Å. Its energy and levels include that rearrangement. With the passivant: In HSE06 the far atoms' potential fits the model of charge +5 and +4 poorly, so its correction is less sure.", "HSE06": 2.59, "HISS": 2.72, "r²SCAN": 3.19}]}, {"quantity": "the level +4/+2 with the passivant, in eV over the valence edge of amorphous In₃GaZn₂O₈", "methods_and_checks": ["Plane-wave PAW DFT, with waves that fade out about a cutoff of 510 eV and end at 561, the one k-point (¼, ¼, ¼) and 0.01 eV of Gaussian smearing. The meta-GGA r²SCAN and the screened hybrid HSE06 each relaxed all the atoms, at a fixed lattice. The learned potential PET-MAD proposed the forms. Each defect is in its lowest held charge, and a group such as OH is whole unless a note says otherwise. A layer's band edges are calculated apart, in the same functional on a k-mesh, and lined up by the potential at its inner atoms. They are the bulk material's, and lack a thin layer's confinement, though a monolayer's are those of the lone sheet. A crystal's have r²SCAN's shift from spin–orbit coupling, which nothing else has, and a glass's lie in the tails of its bands. Against 10 measured activation energies of H₂'s reaction with dangling bonds and of the H's loss, with zero-point terms, HSE06 was 0.35 eV off on average (16% of their size). That missed our marks, but beat predicting no change between like cases. The others' mean misses were: HISS 0.36 eV (17%), r²SCAN 0.39 eV (18%). At the Si and Ge of a channel, its barriers counted from H₂ in the gas were on average 0.33 eV too low (21%), and its energies to free an H atom 0.48 eV too high (18%). Some of the measured barriers count from H₂ dissolved in the oxide, which could move that first error by 0.1 eV (6%) either way. Those are all in Si, SiGe, SiC or SiO₂, and no other material's, passivant's or step's energy was checked. r²SCAN's anharmonic X–H stretches were on average 2.6% from 12 measured ones, some of them on free surfaces. That failed our check, as it did no better between like cases than predicting no change. Against 10 measured levels of dangling bonds at Si and SiC under SiO₂, HSE06 was 0.58 eV off on average (28% of the gap). That failed our check, as it did no better between like cases than predicting no change. On Si its +1/0 levels were on average 0.31 eV too low (28%), and its 0/−1 levels 0.13 eV too high (12%). On SiC those of a C adatom over a second-layer C, which may not be the measured centre, were 2.01 eV too high (62%). Against 46 measured levels of main-group defects in bulk crystals, placed in the middle of such stacks' channels, HSE06 gave a value for 43, and was 0.13 eV off on average (7% of the gap). That missed our marks, but beat predicting no change between like cases. Against 24 measured levels of transition metals placed likewise, HSE06 was 0.18 eV off on average (13% of the gap). That passed our check. Against 9 measured levels in insulators, which are less surely assigned, HSE06 gave a value for 7, and was 0.54 eV off on average (8% of the insulator's calculated gap), mostly too low. That missed our marks, but beat predicting no change between like cases. Against 36 measured valence offsets at insulators, HSE06 was 0.73 eV off on average (36% of their size), mostly too low. That missed our marks, but beat predicting no change between like cases. HSE06's isotropic hyperfine couplings were a median of 22% from 9 measured ones. That missed our marks, but beat predicting no change between like cases."], "members": [{"member": "2 H", "note": "In HSE06's charge +4 the passivant has left the vacancy's neighbours, and bonds only to O238 and O242. The vacancy has itself moved or spread, so that charge's energies and levels include a rearrangement, which the bare defect's may lack. In HSE06's charge +2 the passivant has left the vacancy's neighbours, and bonds only to O238 and O242. That charge's energies and levels are those of the open vacancy with the passivant beside it. Bare: In HSE06's charge +2 every held start rebonded, so that the defect left the site at which it was made, or spread into the glass. A level to a charge that stayed includes that rearrangement, which needn't be undone when the carrier returns. With the passivant: In HSE06's charge +4 every held start rebonded, so that the defect left the site at which it was made, or spread into the glass. A level to a charge that stayed includes that rearrangement, which needn't be undone when the carrier returns.", "HSE06": 2.08, "HISS": 2.61, "TASK": 1.61, "r²SCAN": 1.29}, {"member": "N", "note": "In HSE06's charge +3 the passivated vacancy has moved or spread, by the test that the bare one has. Such a charge's energies and levels include that rearrangement. Bare: In HSE06's charge +2 every held start rebonded, so that the defect left the site at which it was made, or spread into the glass. A level to a charge that stayed includes that rearrangement, which needn't be undone when the carrier returns. Bare: In charge +2 the atoms ended in different forms in HSE06 and r²SCAN, so part of their difference is one of structure. With the passivant: In HSE06 these atoms have left their sites in the clean stack, by up to 2.5 Å: in charge +5 and +4, N271 and O243; in charge +3, N271, O242 and O243. The energies and levels of such a charge include that rearrangement. With the passivant: In HSE06's charge +5, +4 and +1 the stack has rebonded well beyond the defect, and an atom over 5 Å away has moved by over 1 Å. Its energy and levels include that rearrangement. With the passivant: In HSE06 the far atoms' potential fits the model of charge +5 and +4 poorly, so its correction is less sure.", "HSE06": 1.65, "HISS": 2.06, "TASK": 0.74, "r²SCAN": 0.71}], "agreement": {"margin": 0.05, "HISS against HSE06": {"on_each_member's_sign": {"agree": 2, "disagree": 0}, "on_each_pair's_order": {"agree": 1, "disagree": 0}, "mean_difference": 0.47, "mean_absolute_difference_as_percent_of_the_mean_size": 25.2, "mean_absolute_difference_in_changes_between_members_as_percent_of_their_mean_size": 27.9}, "TASK against HSE06": {"on_each_member's_sign": {"agree": 2, "disagree": 0}, "on_each_pair's_order": {"agree": 1, "disagree": 0}, "mean_difference": -0.69, "mean_absolute_difference_as_percent_of_the_mean_size": 37.0, "mean_absolute_difference_in_changes_between_members_as_percent_of_their_mean_size": 102.3}, "r²SCAN against HSE06": {"on_each_member's_sign": {"agree": 2, "disagree": 0}, "on_each_pair's_order": {"agree": 1, "disagree": 0}, "mean_difference": -0.865, "mean_absolute_difference_as_percent_of_the_mean_size": 46.4, "mean_absolute_difference_in_changes_between_members_as_percent_of_their_mean_size": 34.9}}}]}